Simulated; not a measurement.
{"formula": "BaYMnSe4", "space_group": "P-1", "property": "Bader charges", "method": {"name": "r²SCAN+rVV10, with Bader's analysis of the density", "program": "our DFT code", "known_error": "In our tests on over 100 crystals, our DFT code's and VASP's mean charges of an element differed by 0.01 e in the median, and by about 0.3 e at most, in perchlorates, where our DFT code's match a calculation with all the electrons."}, "notes": ["Sites are numbered by element in the order of the structure's list, and are given only where an element's atoms differ by 0.05 e or more.", "A Bader charge is not an oxidation state: in a salt it's usually smaller, and in an alloy it also counts how the atoms share the space.", "Our own script averages the atoms' charges, and gives any maximum of the density on a bond between two like atoms of a non-metal or metalloid to those atoms.", "The remaining notes are on the crystal's structure and ground state.", "Without a U, the gap in r²SCAN+rVV10 of a compound with moments on an open d shell can be several times too narrow.", "r²SCAN+rVV10 can choose the wrong magnetic order, or give one to a crystal that really has none."], "structure": {"cell": {"a": 6.173, "b": 7.076, "c": 8.938, "alpha": 107.71, "beta": 90.03, "gamma": 91.77}, "sites": [["Ba", "2i", 0.2494, 0.2446, 0.4418], ["Y", "2i", 0.2299, 0.2415, 0.9378], ["Mn", "2i", 0.2611, 0.744, 0.8227], ["Se", "2i", 0.0126, 0.521, 0.2226], ["Se", "2i", 0.243, 0.9414, 0.0953], ["Se", "2i", 0.2523, 0.9326, 0.6363], ["Se", "2i", 0.4869, 0.5215, 0.2168]], "relaxed_in": "r²SCAN+rVV10", "starting_structure": "a calculated one from the Alexandria database"}, "values": {"mean_charges_e": {"Ba": 1.46, "Y": 1.96, "Mn": 1.02, "Se": -1.11}, "charges_of_unlike_sites_e": {"Se1": -0.98, "Se2": -1.22, "Se3": -1.25, "Se4": -0.99}, "mean_basin_volumes_Å3": {"Ba": 27.0, "Y": 15.6, "Mn": 12.9, "Se": 32.6}}, "ground_state": {"method": "r²SCAN+rVV10", "program": "our DFT code", "energy_above_hull_meV_per_atom": 89, "magnetic_order": "antiferromagnetic"}, "notes_on_the_results": {"notes": ["The remaining notes are on the crystal's structure and ground state.", "The crystal's relaxation began in space group P2_1/m with 14 atoms in the primitive cell, and didn't keep that symmetry."]}, "run_times": {"this_property": ["Our DFT code, r²SCAN+rVV10 single point with Bader charges (28 atoms, 60 k-points, spin-polarised): 2.2 min on 16 vCPUs (AMD EPYC)."]}}